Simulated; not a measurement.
{"material": "amorphous Ca₀.₆Ta₀.₄O₁.₆ on GaN", "family": "amorphous insulators on GaN and silicon carbide", "design": {"channel": "GaN", "host": "Ca", "guest": "Ta", "share": 0.4, "nitrogen": 0}, "what": "one cell of amorphous Ca₀.₆Ta₀.₄O₁.₆", "formula": "Ca24Ta16O64", "method": "Quenched from the melt with the learned potential PET-MAD, which also gave the vibrations, and relaxed with its cell in r²SCAN (our DFT code). The gap with vibrations is from one snapshot, so its difference from the gap at rest is noisy. A gap is at Γ. It passes over one filled level for every 20 anions, and up to as many empty ones that are spread over fewer than ten atoms. The optical permittivity is from r²SCAN in VASP.", "check_against_measurements": {"summary": "Barriers for holes were compared with 18 photoemission values from three groups, mostly of simple oxides on GaN. A change of insulator within one group's values was 0.63 eV off, against 1.03 eV for predicting no change, but among the metal oxides alone it was hardly better than predicting no change. Barriers for electrons failed the same check (1.6 eV off, no better than no change), and oxynitrides, the interface's own dipole and the other properties are unchecked.", "properties": {"barrier for holes": {"bar": "missed, with an error in a change of 0.63 eV, where 0.5 was allowed and predicting no change gives 1.03", "least_change_taken_as_resolved": "0.65 eV"}}, "failed": {"barrier for electrons": "an error in a change of 1.63 eV, against a bar of 0.50 and 1.60 for predicting no change"}}, "known_limit": "Against 12 measured cases on GaN and SiC, ten of this method's conduction edges were within about 0.8 eV, as often high as low. MgO's was about 3 eV too low, and that of an oxide of Al and Ti 1.5 eV too high. So a change in the barrier for electrons between insulators was no better than predicting none.", "caveats": ["By our own rule, a cell is partly crystallised if its cations' strongest Bragg peak is over half a perfect crystal's. Glassy ones have 0.15 to 0.4 of it, and some lie between.", "The hybrid's gaps of these glasses can miss those of real films by about 2 eV either way. Silica's is 9.9 eV against a measured 8.9 (Afanas'ev and Stesmans, 2000), and MgO's barriers on GaN are 2.3 eV for holes and 0.1 for electrons, against a measured 1.2 and 2.8 (Supardan and colleagues, 2019)."], "quench_ps": 13.8, "partly_crystallised": false, "density_g_cm3": 5.122, "optical_permittivity_zz": 3.308, "gap_ev": {"r2scan": 4.43, "hse06": 5.49, "dielectric_dependent_pbe0": 6.636, "dielectric_dependent_pbe0_with_vibrations": 6.346}, "cations": {"Ca": {"anions_around": 6.083, "median_bond_angstrom": 2.364}, "Ta": {"anions_around": 5.312, "median_bond_angstrom": 1.93}}, "largest_force_left_ev_angstrom": 0.029, "structure_from_learned_potential": {"lattice_angstrom": [[11.81, 0.0, 0.0], [0.0, 11.81, 0.0], [0.0, 0.0, 11.81]], "sites_fractional": [["O", 0.2564, 0.095, 0.6534], ["Ca", 0.6986, 0.529, 0.1341], ["Ca", 0.6114, 0.6299, 0.8765], ["O", 0.0018, 0.7316, 0.6162], ["Ca", 0.8663, 0.8442, 0.7068], ["O", 0.9084, 0.7264, 0.401], ["O", 0.4, 0.8361, 0.0855], ["Ca", 0.0055, 0.3952, 0.2129], ["O", 0.5434, 0.7421, 0.4565], ["O", 0.7367, 0.7522, 0.5921], ["Ca", 0.2698, 0.9478, 0.1926], ["O", 0.6979, 0.1478, 0.2966], ["O", 0.9534, 0.4895, 0.5585], ["O", 0.7157, 0.6351, 0.3048], ["Ta", 0.8732, 0.5986, 0.3065], ["Ca", 0.0065, 0.0603, 0.2293], ["O", 0.2889, 0.1026, 0.0649], ["O", 0.4018, 0.9519, 0.5043], ["Ca", 0.1355, 0.7988, 0.7633], ["O", 0.447, 0.6497, 0.987], ["O", 0.8273, 0.0193, 0.842], ["Ca", 0.551, 0.5211, 0.3648], ["O", 0.6561, 0.7114, 0.0548], ["Ta", 0.9371, 0.9777, 0.9476], ["O", 0.1795, 0.2467, 0.8071], ["O", 0.8442, 0.9079, 0.059], ["O", 0.2221, 0.3105, 0.5152], ["O", 0.0059, 0.1987, 0.6588], ["O", 0.6285, 0.9753, 0.4361], ["O", 0.6388, 0.0733, 0.7397], ["Ca", 0.4546, 0.0606, 0.6697], ["Ta", 0.6114, 0.6638, 0.5783], ["Ta", 0.3369, 0.2758, 0.8037], ["O", 0.7745, 0.2092, 0.5147], ["O", 0.1416, 0.3178, 0.1013], ["O", 0.4467, 0.2641, 0.6739], ["O", 0.1722, 0.9639, 0.459], ["Ta", 0.7623, 0.2755, 0.2012], ["O", 0.9518, 0.3778, 0.8826], ["Ca", 0.8476, 0.7294, 0.9853], ["Ta", 0.6371, 0.9486, 0.8406], ["O", 0.5838, 0.8466, 0.2416], ["O", 0.2457, 0.8584, 0.9212], ["O", 0.0496, 0.9537, 0.6603], ["O", 0.4389, 0.0346, 0.2855], ["Ta", 0.2932, 0.7159, 0.9716], ["Ca", 0.9946, 0.8911, 0.4748], ["O", 0.2769, 0.7843, 0.6218], ["Ta", 0.2574, 0.2256, 0.1549], ["Ca", 0.0997, 0.718, 0.2332], ["Ca", 0.4464, 0.4591, 0.0643], ["O", 0.4318, 0.2407, 0.454], ["Ca", 0.7322, 0.8045, 0.394], ["Ta", 0.0446, 0.6143, 0.5158], ["O", 0.4195, 0.4937, 0.5045], ["Ca", 0.3884, 0.9835, 0.945], ["O", 0.8394, 0.4399, 0.3157], ["O", 0.7186, 0.8093, 0.8369], ["Ta", 0.486, 0.9142, 0.372], ["Ta", 0.2611, 0.838, 0.477], ["O", 0.9072, 0.627, 0.1563], ["O", 0.9714, 0.0976, 0.0499], ["O", 0.0726, 0.0546, 0.8643], ["O", 0.7053, 0.1939, 0.0795], ["Ta", 0.8036, 0.4094, 0.9201], ["Ca", 0.2676, 0.1296, 0.4566], ["O", 0.5945, 0.0046, 0.9829], ["O", 0.909, 0.2343, 0.2483], ["Ca", 0.7033, 0.006, 0.1409], ["O", 0.6626, 0.5252, 0.523], ["O", 0.8625, 0.989, 0.3433], ["Ca", 0.5163, 0.2172, 0.2942], ["Ca", 0.1038, 0.3809, 0.6583], ["Ta", 0.3696, 0.3521, 0.5536], ["Ca", 0.803, 0.3967, 0.5021], ["Ca", 0.5904, 0.2281, 0.9162], ["Ca", 0.0544, 0.2362, 0.9496], ["O", 0.1946, 0.149, 0.277], ["O", 0.634, 0.3719, 0.2476], ["O", 0.1457, 0.7372, 0.4284], ["O", 0.4977, 0.5999, 0.2009], ["Ca", 0.8105, 0.1583, 0.7036], ["O", 0.1674, 0.5569, 0.5874], ["O", 0.7383, 0.3042, 0.8191], ["Ta", 0.7641, 0.0679, 0.4423], ["O", 0.3864, 0.3106, 0.1872], ["O", 0.2093, 0.6629, 0.09], ["O", 0.6248, 0.4388, 0.9824], ["O", 0.0352, 0.5549, 0.3452], ["Ca", 0.3325, 0.6006, 0.6764], ["O", 0.4169, 0.1417, 0.8474], ["O", 0.3542, 0.8195, 0.3365], ["O", 0.7955, 0.5646, 0.8916], ["O", 0.4941, 0.9065, 0.796], ["Ta", 0.108, 0.0908, 0.7119], ["O", 0.0989, 0.8989, 0.2229], ["O", 0.9772, 0.8323, 0.882], ["Ta", 0.5212, 0.7381, 0.1304], ["O", 0.3835, 0.3535, 0.9283], ["O", 0.2434, 0.6449, 0.8415], ["O", 0.8298, 0.3885, 0.0875], ["O", 0.5253, 0.6416, 0.7075], ["O", 0.3033, 0.4099, 0.7037], ["O", 0.8274, 0.9871, 0.5643]]}, "structure_after_r2scan": {"lattice_angstrom": [[11.679, -0.353, -0.062], [-0.353, 11.372, 0.15], [-0.062, 0.15, 11.93]], "sites_fractional": [["O", 0.2478, 0.0698, 0.7595], ["Ca", 0.6938, 0.541, 0.1417], ["Ca", 0.6088, 0.6553, 0.8728], ["O", 0.9867, 0.6904, 0.6512], ["Ca", 0.8571, 0.8228, 0.7027], ["O", 0.9362, 0.7189, 0.4124], ["O", 0.3774, 0.8346, 0.0917], ["Ca", 0.0686, 0.3663, 0.2586], ["O", 0.5602, 0.7257, 0.4467], ["O", 0.7148, 0.7066, 0.6178], ["Ca", 0.2976, 0.9658, 0.214], ["O", 0.7371, 0.1975, 0.3543], ["O", 0.93, 0.482, 0.5137], ["O", 0.7415, 0.5988, 0.3405], ["Ta", 0.9006, 0.5879, 0.3081], ["Ca", 0.0182, 0.0478, 0.1933], ["O", 0.2956, 0.0837, 0.0568], ["O", 0.4537, 0.9063, 0.5349], ["Ca", 0.1203, 0.777, 0.7767], ["O", 0.4367, 0.6661, 0.9789], ["O", 0.7811, 0.0673, 0.9108], ["Ca", 0.5427, 0.5144, 0.3589], ["O", 0.6545, 0.7407, 0.0558], ["Ta", 0.9305, 0.012, 0.9355], ["O", 0.1426, 0.2598, 0.7433], ["O", 0.8802, 0.9398, 0.0773], ["O", 0.214, 0.3498, 0.4599], ["O", 0.0837, 0.1441, 0.5477], ["O", 0.666, 0.9698, 0.4143], ["O", 0.6516, 0.0648, 0.7133], ["Ca", 0.4604, 0.0559, 0.6586], ["Ta", 0.5771, 0.6252, 0.5833], ["Ta", 0.3104, 0.2473, 0.775], ["O", 0.837, 0.2044, 0.557], ["O", 0.1539, 0.346, 0.092], ["O", 0.3537, 0.2119, 0.5971], ["O", 0.2295, 0.972, 0.511], ["Ta", 0.7822, 0.2836, 0.2101], ["O", 0.9026, 0.3622, 0.8533], ["Ca", 0.8534, 0.7477, 0.001], ["Ta", 0.6294, 0.9656, 0.8399], ["O", 0.5691, 0.8543, 0.2326], ["O", 0.212, 0.8463, 0.9318], ["O", 0.058, 0.922, 0.662], ["O", 0.4473, 0.0384, 0.331], ["Ta", 0.2733, 0.7109, 0.9891], ["Ca", 0.0343, 0.909, 0.4547], ["O", 0.2824, 0.7736, 0.6626], ["Ta", 0.2676, 0.2333, 0.1044], ["Ca", 0.1717, 0.7193, 0.2799], ["Ca", 0.4213, 0.4708, 0.0312], ["O", 0.4491, 0.3312, 0.4139], ["Ca", 0.7558, 0.7786, 0.4419], ["Ta", 0.0391, 0.612, 0.5315], ["O", 0.4068, 0.5412, 0.5211], ["Ca", 0.3613, 0.9849, 0.9161], ["O", 0.8781, 0.4158, 0.2939], ["O", 0.7181, 0.834, 0.8442], ["Ta", 0.5129, 0.8992, 0.3848], ["Ta", 0.2934, 0.8313, 0.5173], ["O", 0.89, 0.6401, 0.1615], ["O", 0.043, 0.1124, 0.0], ["O", 0.9665, 0.0965, 0.7812], ["O", 0.6679, 0.1825, 0.136], ["Ta", 0.7718, 0.4226, 0.9172], ["Ca", 0.2458, 0.1509, 0.434], ["O", 0.5655, 0.0149, 0.9784], ["O", 0.9248, 0.2217, 0.1956], ["Ca", 0.698, 0.9927, 0.1127], ["O", 0.628, 0.4828, 0.5393], ["O", 0.9236, 0.0493, 0.3628], ["Ca", 0.5323, 0.2223, 0.2818], ["Ca", 0.0557, 0.3406, 0.5845], ["Ta", 0.3562, 0.3768, 0.5289], ["Ca", 0.7661, 0.3777, 0.4626], ["Ca", 0.5584, 0.2276, 0.9709], ["Ca", 0.0706, 0.3042, 0.9201], ["O", 0.2096, 0.1762, 0.2457], ["O", 0.6526, 0.3859, 0.2618], ["O", 0.1575, 0.7374, 0.4704], ["O", 0.4961, 0.5964, 0.1899], ["Ca", 0.7993, 0.1999, 0.7512], ["O", 0.1471, 0.5243, 0.6049], ["O", 0.678, 0.3115, 0.8407], ["Ta", 0.808, 0.0747, 0.4594], ["O", 0.4153, 0.2988, 0.1349], ["O", 0.2062, 0.642, 0.1129], ["O", 0.6008, 0.4647, 0.9821], ["O", 0.0637, 0.5564, 0.3389], ["Ca", 0.3124, 0.5843, 0.7083], ["O", 0.4412, 0.1676, 0.8218], ["O", 0.3564, 0.8113, 0.3587], ["O", 0.7906, 0.5872, 0.8939], ["O", 0.4856, 0.9076, 0.7938], ["Ta", 0.0978, 0.0772, 0.69], ["O", 0.1246, 0.9097, 0.2748], ["O", 0.9621, 0.8642, 0.8762], ["Ta", 0.5103, 0.7444, 0.1214], ["O", 0.2909, 0.2994, 0.9266], ["O", 0.2216, 0.6165, 0.8709], ["O", 0.8004, 0.3894, 0.0717], ["O", 0.505, 0.6217, 0.721], ["O", 0.3566, 0.3942, 0.7022], ["O", 0.8453, 0.9378, 0.5443]]}, "run_times": ["r²SCAN and HSE06 on the channel's crystal in our DFT code (4 atoms): 11 s on 16 vCPUs (Intel Xeon).", "melt, quench and vibrations of the glass with PET-MAD, 6 runs (104 atoms): 1,670 to 2,508 s each on 4 vCPUs (AMD EPYC).", "r²SCAN relaxation of the glass in our DFT code, 6 runs (104 atoms): 257 to 1,081 s each on 16 vCPUs (AMD EPYC, Intel Xeon).", "levels of the glass in our DFT code, once with HSE06 and twice with dielectric-dependent PBE0, 6 runs (104 atoms): 251 to 654 s each on 16 vCPUs (AMD EPYC, Intel Xeon).", "melt and quench of the insulator on the channel with PET-MAD, 10 runs (281 atoms): 1,226 to 1,910 s each on 16 vCPUs (AMD EPYC, Intel Xeon).", "r²SCAN relaxation of the stack in our DFT code, 10 runs (371 atoms): 450 to 1,004 s each on 16 vCPUs (AMD EPYC, Intel Xeon)."]}